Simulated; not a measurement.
{"formula": "Cu3Mo2O9", "space_group": "P-1", "property": "surface energy and band edges", "of": {"face": "(1 2 1)", "termination": "Cu, with half a plane of O at 0.60 Å and O at 1.53 Å beneath it as cut"}, "method": {"name": "r²SCAN on a slab", "program": "dft"}, "notes": ["The cut isn't flat, but goes round some atoms.", "The cut breaks 8.1 Cu–O (1.92 to 2.50 Å) bonds per nm², for the two new faces together.", "The slab is bare and stoichiometric. A learned potential (PET-OMat) chose its cut and starting positions, from which r²SCAN relaxed it, with its middle held.", "The remaining notes are on the crystal's structure and ground state.", "r²SCAN can choose the wrong magnetic order, or give one to a crystal that really has none."], "caution": "Some of these results are doubtful; see the notes after them.", "values": {"surface_energy_J_per_m2": null, "ionisation_energy_eV": null, "electron_affinity_eV": null}, "structure": {"cell": {"a": 7.274, "b": 7.779, "c": 8.066, "alpha": 66.25, "beta": 89.92, "gamma": 66.55}, "sites": [["Cu", "2i", 0.0692, 0.1536, 0.4751], ["Cu", "2i", 0.1311, 0.7847, 0.9085], ["Cu", "2i", 0.2895, 0.905, 0.2689], ["Mo", "2i", 0.2042, 0.285, 0.8125], ["Mo", "2i", 0.4381, 0.3292, 0.2921], ["O", "2i", 0.0288, 0.0185, 0.3346], ["O", "2i", 0.1224, 0.5398, 0.7856], ["O", "2i", 0.0925, 0.2896, 0.6177], ["O", "2i", 0.1371, 0.127, 0.0226], ["O", "2i", 0.2565, 0.5941, 0.1626], ["O", "2i", 0.3073, 0.1704, 0.3592], ["O", "2i", 0.3885, 0.7598, 0.8407], ["O", "2i", 0.4232, 0.6969, 0.5133], ["O", "2i", 0.4686, 0.1777, 0.8273]], "relaxed_in": "r²SCAN", "starting_structure": "a calculated one from the Materials Project", "slab": {"atoms": 280, "thickness_A": 19.1, "surface_cell": {"a": 10.85, "b": 18.23, "gamma": 95.4}}}, "ground_state": {"method": "r²SCAN", "program": "dft", "energy_above_hull_meV_per_atom": 2, "magnetic_order": "antiferromagnetic"}, "notes_on_the_results": {"notes": ["The slab, or the cell that it's set against, may not have kept the crystal's state of spins and orbitals, since the slab has under a quarter of that cell's gap. So its figures are unreliable, and none is given as a value.", "The remaining notes are on the crystal's structure and ground state.", "Without a U, the gap in r²SCAN of a compound with moments on an open d shell can be several times too narrow."], "on_the_method": {"known_error": "None applies, since it gives no value."}}, "run_times": {"this_property": ["The learned potential PET-OMat, first guess at the structure, which DFT may not use (56 atoms): 17 s on 4 vCPUs (AMD EPYC).", "The learned potential PET-OMat, screening and relaxations of candidate slabs, 6 runs: from 10 s (at most 96 atoms) to 32 min (at most 200 atoms, 13 faces) on 16 vCPUs, summing to 48 min.", "r²SCAN relaxation in a fixed cell, 5 runs (spin-polarised, cell with vacuum): from 2.9 min (112 atoms, 4 k-points, 6 steps) to 6.6 min (168 atoms, 2 k-points, 8 steps) on 16 vCPUs (AMD EPYC), summing to 27 min.", "r²SCAN relaxation in a fixed cell, 4 runs (spin-polarised, cell with vacuum): from 5.8 min (168 atoms, 8 k-points, 5 steps) to 44 min (280 atoms, 8 k-points, 8 steps) on 32 vCPUs, summing to 70 min.", "r²SCAN single point, 3 runs (spin-polarised, cell with vacuum): from 7.2 min (168 atoms, 15 k-points) to 33 min (280 atoms, 15 k-points) on 32 vCPUs, summing to 63 min.", "r²SCAN single point, 10 runs (spin-polarised): from 46 s (56 atoms, 54 k-points) to 11 min (280 atoms, 6 k-points, cell with vacuum) on 16 vCPUs, summing to 40 min.", "r²SCAN single point with band energies, 2 runs (280 atoms, spin-polarised, cell with vacuum): 14 min (8 k-points, bands at 11 k-points) and 27 min (15 k-points, bands at 10 k-points) on 32 vCPUs.", "r²SCAN single point with band energies, 3 runs (spin-polarised): from 19 s (56 atoms, 12 k-points, bands at 1 k-point) to 19 min (280 atoms, 6 k-points, bands at 10 k-points, cell with vacuum) on 16 vCPUs, summing to 29 min.", "HSE06 single point with band energies (56 atoms, 8 k-points, bands at 1 k-point, spin-polarised): 81 s on 32 vCPUs (AMD EPYC).", "HSE06 single point (112 atoms, 4 k-points, spin-polarised, cell with vacuum): 4.7 h on 32 vCPUs (Intel Xeon).", "Together these used 282 vCPU-hours.", "These runs were for 4 cuts of its faces together."]}}